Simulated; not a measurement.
{"formula": "SrS", "space_group": "Pm-3m", "property": "surface energy and band edges", "of": {"face": "(1 1 1)", "termination": "half a plane of Sr, with S at 1.05 Å beneath it as cut"}, "method": {"name": "r²SCAN on a slab, with HSE06 for the band edges that are marked so", "program": "dft", "known_error": "In our tests on ten faces, ionisation energies were on average 0.4 eV off in HSE06 and 0.8 in r²SCAN, and up to 1.1 and 1.7 too low (MgO), and seven faces' affinities 0.3 and 0.4 eV off on average, and up to 0.9 and 1.2; the surface energy is untested."}, "notes": ["The cut leaves half of one plane on each side, and a face that ends in a whole plane can have very different values.", "The cut breaks 26.0 Sr–S (3.16 Å) bonds per nm², for the two new faces together.", "The slab is bare and stoichiometric. A learned potential (PET-OMat) chose its cut and starting positions, from which r²SCAN relaxed it, with its middle held. A reconstruction may have been missed.", "The remaining notes are on the crystal's structure and ground state.", "A real form can lie above another if it is made at high pressure or temperature. DFT can also misrank two forms, as r²SCAN puts rutile above anatase, and hcp Co above bcc.", "The gap in r²SCAN is typically 20 to 30% too narrow, by our tests."], "caution": "Some of these results are doubtful; see the notes after them.", "structure": {"cell": {"a": 3.652}, "sites": [["Sr", "1a", 0, 0, 0], ["S", "1b", 0.5, 0.5, 0.5]], "relaxed_in": "r²SCAN", "starting_structure": "a calculated one from the Materials Project", "slab": {"atoms": 40, "thickness_A": 21.1, "surface_cell": {"a": 5.16, "b": 8.95, "gamma": 90.0}}}, "values": {"surface_energy_J_per_m2": 0.54, "ionisation_energy_eV": 3.76, "electron_affinity_eV": 1.56, "ionisation_energy_hse06_eV": 4.07, "electron_affinity_hse06_eV": 1.34, "gap_at_face_eV": 2.21, "tensile_surface_stress_averaged_over_directions_N_per_m": 0.6, "outer_atoms_move_out_from_slab_middle_A": {"Sr": -0.33}}, "ground_state": {"method": "r²SCAN", "program": "dft", "energy_above_hull_meV_per_atom": 302, "magnetic_order": "none"}, "notes_on_the_results": {"notes": ["The surface stress isn't converged with thickness: a thinner slab gives 0.9 N/m.", "Another cut of this face gives 0.57 J/m².", "The remaining notes are on the crystal's structure and ground state.", "The crystal lies 302 meV per atom above another structure of this formula, a measured one (COD 7101265) in space group Fm-3m."]}, "run_times": {"this_property": ["The learned potential PET-OMat, first guess at the structure, which DFT may not use (2 atoms): 9 s on 4 vCPUs (Intel Xeon).", "The learned potential PET-OMat, screening and relaxations of candidate slabs, 3 runs (at most 128 atoms): from 16 s (1 face) to 1.9 min (7 faces) on 16 vCPUs (Intel Xeon), summing to 3.3 min.", "r²SCAN relaxation in a fixed cell, 7 runs (cell with vacuum): from 8 s (20 atoms, 12 k-points, 5 steps) to 42 s (40 atoms, 8 k-points, 5 steps) on 16 vCPUs (AMD EPYC), summing to 2.1 min.", "r²SCAN relaxation in a fixed cell (12 atoms, 20 k-points, cell with vacuum, 4 steps): 31 s on 4 vCPUs (AMD EPYC).", "r²SCAN single point, 10 runs: from 4 s (2 atoms, 240 k-points) to 25 s (20 atoms, 16 k-points, cell with vacuum) on 4 vCPUs (AMD EPYC), summing to 2.1 min.", "r²SCAN single point, 5 runs (cell with vacuum): from 9 s (28 atoms, 12 k-points) to 20 s (40 atoms, 12 k-points) on 16 vCPUs (AMD EPYC), summing to 71 s.", "r²SCAN single point with band energies, 4 runs (cell with vacuum): from 8 s (16 atoms, 24 k-points, bands at 33 k-points) to 47 s (40 atoms, 12 k-points, bands at 22 k-points) on 16 vCPUs (AMD EPYC), summing to 2.0 min.", "r²SCAN single point with band energies, 2 runs (2 atoms, bands at 1 k-point): 2 s (128 k-points) and 6 s (256 k-points) on 4 vCPUs (AMD EPYC).", "HSE06 single point, 5 runs: from 6 s (2 atoms, 256 k-points) to 39 s (28 atoms, 6 k-points, cell with vacuum) on 16 vCPUs (AMD EPYC), summing to 1.8 min.", "Together these used 3.0 vCPU-hours.", "These runs were for 4 cuts of its faces together."]}}